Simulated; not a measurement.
{"material": "amorphous SiO₂/largely crystalline HfO₂ with an oxide layer of 50% B and 50% Ca", "family": "dipole layers between amorphous silica and largely crystalline hafnia", "design": {"dopant": "Ca", "codopant": "B", "share": 50}, "added_cations_1e14_per_cm2": {"B": 3.63, "Ca": 3.63}, "method": "Learned potentials made this structure. NEP89 quenched the two films, and PET-MAD relaxed them, and then, with every mass set to 25 u, melted the middle of the stack at 5000 K, held it at 3200 K for 4.5 ps, cooled it to 1400 K in 9 ps and then to 100 K, and relaxed it. r²SCAN at 500 eV (PAW, Γ point, dipole correction) then relaxed it for up to 12 steps, towards 0.12 eV/Å. Atoms tagged 0 stayed where the potentials put them, and those tagged 2 moved as one body. The undoped stacks' and crystalline oxides' values were calculated beforehand in the DFT code, with the same PAW files. A threshold shift is the vacuum step of a blank, which is the same stack with a layer of HfO₂, less this stack's.", "check_against_measurements": "This method missed its check: for six elements, differences between mean shifts were 0.32 V off, where 0.25 was allowed and predicting no change gives 0.44. That supports a large change's direction, and not its size. The other quantities are unchecked. No measured shift was compared for B. No measured shift was compared for Ca.", "limits": "There is no silicon channel, gate metal or fixed charge, and the layer was put at the interface by hand. The potentials have no explicit long-range electrostatics. PET-MAD's energies favour large dipoles more than r²SCAN's do, so it probably exaggerates differences between layers. The slab's free faces can set its gap. The melt's height is fixed by an assumed volume for each oxide, which the added thickness mostly repeats.", "note": "This is one small glass. Its step scatters from glass to glass by 0.6 to 1.2 V, depending on the layer, so only the mean of many is a prediction. A state's shares are as the DFT code divides it among the atoms, and another division would give other shares.", "zero_of_the_shifts": "The blank only adds HfO₂ to HfO₂, which should shift nothing, yet its vacuum step lies 0.26 ± 0.05 V from that of the stack with no layer, for an unknown cause. So the zero of these shifts is unsure by about that much, and those from the blank were mostly more negative than the measured ones.", "threshold_shift_of_all_cells_V": {"mean": -0.657, "standard_error": 0.076, "cells": 128, "mean_from_the_stack_with_no_layer": -0.392}, "r2SCAN": {"vacuum_step_hafnia_less_silica_eV": -1.194, "slab_gap_eV": 3.452, "highest_filled_state_shares": {"Si": 0.04, "O": 0.93, "Hf": 0.0, "Ca": 0.02, "B": 0.01}, "lowest_empty_state_shares": {"Si": 0.0, "O": 0.4, "Hf": 0.6, "Ca": 0.0, "B": 0.0}, "threshold_shift_V": -0.781, "largest_force_left_eV_per_angstrom": 0.095, "dopants": {"B": {"effective_coordination_number": 2.95, "oxygen_bond_angstrom": 1.372, "share_of_its_oxygens_on_Si": 0.25, "share_of_its_oxygens_on_Hf": 0.58}, "Ca": {"effective_coordination_number": 5.28, "oxygen_bond_angstrom": 2.363, "share_of_its_oxygens_on_Si": 0.35, "share_of_its_oxygens_on_Hf": 0.65}}, "Si_O_Si_bridges": 44, "oxygens_on_one_Si": 8, "O_O_bonds": 0}, "structure_from_the_learned_potentials": {"cell_angstrom": [10.5, 10.5, 29.0], "elements": "Si Si O O O Si O Si Si O O Si O O Si O O O O O O Si O O Si Si Si Si O O O Si O O O O Si O Si O O O O O Si O O O Si O O Si O Si O O Si O O O Si O Si O O O O O Si O Si O O O O Hf O Hf O Hf O O Hf O Hf Hf O O Hf O O O Hf O Hf O Hf O O O Hf O Hf O Hf Hf O Hf O O O O O O O O O O O O Hf O O O O Hf Hf O O Hf O O O Hf Hf Hf O Hf O O Hf O O O Ca O B O O B O Ca Ca Ca O O O O B O O B", "tags": "011011000100011110110110101111011001110111111100100100111010000011000100212111112222122221121212211111221112212111212121221212121222212221112211111111111111111111", "positions_angstrom": [[5.265, 9.789, 6.411], [7.567, 5.752, 9.481], [0.802, 6.06, 13.394], [4.364, 3.748, 6.816], [8.614, 5.184, 10.598], [0.296, 2.544, 12.544], [2.082, 4.79, 7.466], [4.171, 7.804, 8.424], [0.012, 1.104, 7.138], [3.344, 9.898, 12.182], [4.382, 6.175, 8.143], [0.307, 8.926, 6.146], [2.952, 1.602, 7.621], [9.266, 1.988, 12.482], [8.964, 8.769, 11.506], [8.762, 4.184, 16.538], [6.28, 5.964, 13.036], [5.263, 8.869, 7.788], [0.26, 3.791, 11.531], [8.463, 10.321, 11.44], [6.665, 4.502, 8.936], [3.65, 8.427, 11.536], [1.791, 2.931, 9.345], [0.81, 10.486, 6.249], [8.017, 1.367, 11.649], [8.231, 9.89, 6.383], [0.875, 7.045, 12.196], [6.404, 7.139, 11.922], [1.968, 1.178, 15.109], [1.374, 1.391, 12.103], [0.596, 0.721, 8.636], [5.713, 5.071, 14.275], [0.71, 2.977, 14.072], [3.448, 6.298, 5.775], [4.139, 8.991, 5.485], [7.743, 7.992, 12.319], [2.868, 0.872, 11.74], [7.634, 2.158, 10.234], [2.056, 1.378, 8.954], [2.409, 7.55, 11.979], [9.134, 8.271, 9.982], [7.438, 2.519, 18.422], [6.542, 6.687, 10.369], [5.425, 3.56, 13.774], [10.226, 4.916, 10.501], [3.96, 1.882, 12.404], [1.498, 8.148, 5.355], [10.365, 4.466, 8.942], [7.041, 0.584, 16.428], [6.758, 9.815, 5.724], [2.825, 8.132, 7.566], [6.361, 3.112, 9.746], [8.307, 6.558, 8.236], [2.994, 7.885, 5.958], [3.909, 8.242, 9.945], [2.912, 0.708, 10.121], [5.413, 2.603, 12.464], [8.932, 0.849, 6.775], [10.35, 8.396, 12.258], [9.318, 9.075, 5.457], [3.603, 5.219, 7.036], [0.397, 2.699, 7.027], [4.455, 2.186, 7.422], [5.073, 0.924, 6.585], [5.612, 3.51, 11.139], [0.502, 6.293, 10.769], [5.297, 2.321, 8.821], [10.45, 8.149, 7.564], [1.056, 3.74, 8.136], [5.085, 8.024, 12.186], [9.045, 8.014, 8.394], [8.076, 9.159, 7.816], [2.088, 5.62, 23.585], [7.327, 10.291, 17.96], [9.083, 5.62, 23.582], [9.148, 8.547, 18.378], [5.222, 7.382, 16.398], [3.826, 5.728, 19.549], [6.782, 4.866, 17.662], [7.408, 0.906, 19.662], [9.077, 2.811, 23.641], [2.082, 0.37, 23.591], [0.334, 1.662, 23.219], [0.338, 0.408, 21.636], [9.332, 3.216, 18.275], [9.09, 9.499, 22.122], [9.088, 0.371, 23.593], [0.334, 3.134, 21.833], [3.836, 6.91, 23.217], [2.104, 1.81, 19.721], [9.27, 1.781, 19.839], [5.585, 8.06, 23.644], [7.219, 5.981, 19.419], [5.581, 0.37, 23.578], [1.917, 8.258, 17.597], [7.343, 0.403, 21.635], [2.086, 4.248, 22.114], [9.032, 4.542, 19.824], [2.265, 6.988, 19.23], [3.698, 1.808, 17.835], [5.469, 3.047, 18.188], [5.535, 9.713, 19.844], [9.081, 4.245, 22.116], [7.321, 5.656, 21.635], [0.347, 5.907, 19.498], [3.738, 0.457, 19.484], [6.978, 5.164, 15.301], [5.578, 4.25, 22.118], [2.088, 2.812, 23.642], [0.153, 7.23, 17.954], [2.086, 8.062, 23.643], [3.7, 9.523, 17.778], [2.114, 9.767, 20.019], [8.401, 1.06, 15.818], [7.34, 8.38, 21.832], [5.905, 1.786, 16.541], [5.581, 5.618, 23.596], [9.032, 9.79, 19.977], [3.823, 0.401, 21.63], [2.083, 4.51, 19.99], [5.586, 9.492, 22.114], [5.578, 2.81, 23.642], [0.483, 4.539, 18.032], [3.836, 8.377, 21.825], [9.543, 6.899, 15.32], [3.83, 1.661, 23.211], [2.116, 3.197, 18.156], [3.832, 3.124, 21.817], [5.651, 4.527, 19.965], [7.335, 6.91, 23.219], [0.338, 8.38, 21.822], [0.34, 5.658, 21.63], [7.328, 3.13, 21.823], [0.458, 0.622, 19.549], [0.338, 6.914, 23.213], [2.087, 9.498, 22.116], [3.84, 5.654, 21.634], [5.685, 8.696, 17.97], [4.384, 5.67, 14.977], [7.415, 7.56, 17.916], [7.331, 1.664, 23.213], [9.09, 8.06, 23.645], [3.85, 4.394, 18.036], [5.451, 1.743, 19.718], [4.02, 0.603, 15.907], [2.917, 6.847, 16.484], [1.62, 2.481, 15.076], [1.963, 3.388, 16.037], [0.425, 9.78, 18.046], [7.537, 4.711, 16.492], [9.115, 8.948, 16.287], [10.462, 0.311, 15.96], [7.405, 7.682, 15.309], [0.602, 5.278, 15.363], [9.012, 7.009, 19.784], [0.895, 8.498, 15.779], [5.367, 7.045, 19.27], [0.365, 1.939, 17.82], [4.162, 6.639, 15.973], [6.114, 9.789, 15.949], [6.632, 1.513, 12.528], [10.074, 8.046, 15.749]]}, "structure_after_r2SCAN": {"cell_angstrom": [10.5, 10.5, 29.0], "elements": "Si Si O O O Si O Si Si O O Si O O Si O O O O O O Si O O Si Si Si Si O O O Si O O O O Si O Si O O O O O Si O O O Si O O Si O Si O O Si O O O Si O Si O O O O O Si O Si O O O O Hf O Hf O Hf O O Hf O Hf Hf O O Hf O O O Hf O Hf O Hf O O O Hf O Hf O Hf Hf O Hf O O O O O O O O O O O O Hf O O O O Hf Hf O O Hf O O O Hf Hf Hf O Hf O O Hf O O O Ca O B O O B O Ca Ca Ca O O O O B O O B", "tags": "011011000100011110110110101111011001110111111100100100111010000011000100212111112222122221121212211111221112212111212121221212121222212221112211111111111111111111", "positions_angstrom": [[5.265, 9.789, 6.411], [7.552, 5.765, 9.461], [0.821, 5.985, 13.324], [4.364, 3.748, 6.816], [8.59, 5.219, 10.592], [0.222, 2.528, 12.462], [2.082, 4.79, 7.466], [4.171, 7.804, 8.424], [0.012, 1.104, 7.138], [3.219, 9.865, 12.189], [4.382, 6.175, 8.143], [0.307, 8.926, 6.146], [2.952, 1.602, 7.621], [9.206, 1.965, 12.42], [8.966, 8.738, 11.497], [8.679, 4.15, 16.288], [6.17, 5.922, 12.852], [5.263, 8.869, 7.788], [0.206, 3.791, 11.485], [8.429, 10.276, 11.433], [6.665, 4.502, 8.936], [3.624, 8.427, 11.526], [1.799, 2.931, 9.34], [0.81, 10.486, 6.249], [7.968, 1.322, 11.607], [8.231, 9.89, 6.383], [0.883, 7.013, 12.168], [6.366, 7.162, 11.836], [1.899, 1.142, 14.926], [1.311, 1.392, 12.009], [0.596, 0.721, 8.636], [5.616, 5.056, 14.111], [0.6, 2.946, 13.99], [3.448, 6.298, 5.775], [4.139, 8.991, 5.485], [7.736, 7.939, 12.289], [2.809, 0.848, 11.719], [7.615, 2.137, 10.203], [2.056, 1.378, 8.954], [2.43, 7.484, 11.952], [9.144, 8.262, 9.974], [7.337, 2.435, 18.169], [6.512, 6.742, 10.281], [5.378, 3.515, 13.706], [10.199, 4.937, 10.482], [3.918, 1.826, 12.396], [1.498, 8.148, 5.355], [10.365, 4.466, 8.942], [6.956, 0.522, 16.174], [6.758, 9.815, 5.724], [2.825, 8.132, 7.566], [6.356, 3.11, 9.736], [8.307, 6.558, 8.236], [2.994, 7.885, 5.958], [3.885, 8.258, 9.934], [2.92, 0.696, 10.106], [5.368, 2.549, 12.417], [8.932, 0.849, 6.775], [10.358, 8.373, 12.245], [9.318, 9.075, 5.457], [3.603, 5.219, 7.036], [0.397, 2.699, 7.027], [4.455, 2.186, 7.422], [5.073, 0.924, 6.585], [5.572, 3.476, 11.111], [0.492, 6.306, 10.725], [5.297, 2.321, 8.821], [10.45, 8.149, 7.564], [1.056, 3.74, 8.136], [5.094, 8.104, 12.146], [9.045, 8.014, 8.394], [8.076, 9.159, 7.816], [1.974, 5.513, 23.315], [7.216, 10.22, 17.701], [8.97, 5.513, 23.311], [9.036, 8.464, 18.113], [5.113, 7.363, 16.117], [3.718, 5.652, 19.284], [6.696, 4.786, 17.43], [7.313, 0.826, 19.407], [8.963, 2.704, 23.371], [1.969, 0.263, 23.321], [0.221, 1.555, 22.949], [0.225, 0.301, 21.365], [9.227, 3.128, 18.018], [8.976, 9.392, 21.851], [8.975, 0.264, 23.322], [0.22, 3.027, 21.562], [3.722, 6.803, 22.947], [2.009, 1.71, 19.488], [9.174, 1.705, 19.582], [5.471, 7.953, 23.374], [7.105, 5.9, 19.167], [5.467, 0.262, 23.307], [1.815, 8.195, 17.404], [7.23, 0.296, 21.364], [1.973, 4.14, 21.843], [8.929, 4.45, 19.564], [2.134, 6.901, 19.017], [3.607, 1.724, 17.593], [5.368, 2.953, 17.946], [5.426, 9.612, 19.584], [8.967, 4.138, 21.845], [7.208, 5.549, 21.365], [0.229, 5.821, 19.242], [3.643, 0.362, 19.22], [6.896, 5.191, 15.107], [5.465, 4.143, 21.847], [1.974, 2.705, 23.372], [0.047, 7.149, 17.704], [1.972, 7.955, 23.373], [3.608, 9.453, 17.514], [2.007, 9.654, 19.729], [8.329, 1.025, 15.607], [7.226, 8.273, 21.562], [5.811, 1.711, 16.288], [5.467, 5.511, 23.325], [8.912, 9.704, 19.711], [3.71, 0.294, 21.36], [1.98, 4.413, 19.724], [5.472, 9.384, 21.844], [5.464, 2.703, 23.372], [0.374, 4.461, 17.779], [3.723, 8.27, 21.554], [9.435, 6.849, 15.057], [3.717, 1.554, 22.941], [2.031, 3.115, 17.941], [3.719, 3.017, 21.546], [5.541, 4.44, 19.709], [7.221, 6.802, 22.949], [0.225, 8.273, 21.552], [0.226, 5.55, 21.36], [7.214, 3.023, 21.552], [0.353, 0.546, 19.289], [0.225, 6.807, 22.943], [1.973, 9.391, 21.845], [3.726, 5.546, 21.363], [5.591, 8.619, 17.703], [4.258, 5.625, 14.766], [7.31, 7.478, 17.646], [7.217, 1.557, 22.943], [8.977, 7.953, 23.374], [3.764, 4.315, 17.793], [5.355, 1.647, 19.468], [3.944, 0.52, 15.644], [2.833, 6.772, 16.336], [1.558, 2.446, 14.931], [1.937, 3.356, 15.86], [0.305, 9.707, 17.792], [7.455, 4.68, 16.266], [9.028, 8.891, 16.027], [10.384, 0.243, 15.713], [7.32, 7.674, 15.04], [0.43, 5.183, 15.257], [8.895, 6.929, 19.526], [0.81, 8.42, 15.551], [5.254, 6.958, 18.986], [0.28, 1.864, 17.571], [4.049, 6.596, 15.755], [6.05, 9.732, 15.665], [6.575, 1.45, 12.468], [9.988, 7.982, 15.491]]}, "run_times": ["melt and quench of 2 cells with the learned potential PET-MAD, 64 runs (162 atoms): 2,116 to 6,489 s each on 4 vCPUs (AMD EPYC, Intel Xeon).", "r²SCAN relaxation, 128 runs (162 atoms): 113 to 1,052 s each on 16 vCPUs (AMD EPYC, Intel Xeon).", "HSE06 single point, 4 runs (162 atoms): 430 to 796 s each on 16 vCPUs (AMD EPYC, Intel Xeon)."]}